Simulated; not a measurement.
{"formula": "K2SrZrSe4", "space_group": "P2/m", "property": "band gap", "method": {"name": "HSE06, without phonons or spin–orbit coupling, but for the values that name the coupling", "program": "dft", "known_error": "In our tests on 150 semiconductors to which it gave 1 to 4 eV, HSE06 missed the measured gap by 0.3 eV on average, and was up to about 1 eV too narrow in ionic ones."}, "notes": ["In our tests on 16 gaps under 4 eV, HSE06 with the coupling was 0.2 eV narrower than measured on average, and it can be 1 eV narrower in an ionic crystal."], "values": {"band_gap_eV": 1.57, "gap_type": "direct", "valence_top_at": "Γ", "conduction_bottom_at": "Γ", "least_direct_gap_eV": 1.57, "band_gap_with_spin_orbit_eV": 1.51}, "structure": {"cell": {"a": 7.411, "b": 4.153, "c": 7.875, "beta": 107.21}, "sites": [["K", "1a", 0, 0, 0], ["K", "1e", 0.5, 0.5, 0], ["Sr", "1f", 0, 0.5, 0.5], ["Zr", "1g", 0.5, 0, 0.5], ["Se", "2m", 0.2726, 0, 0.7096], ["Se", "2n", 0.2919, 0.5, 0.2979]], "relaxed_in": "r²SCAN+rVV10", "starting_structure": "a calculated one from the Alexandria database"}, "ground_state": {"method": "r²SCAN+rVV10", "program": "dft", "energy_above_hull_meV_per_atom": 27, "band_gap_eV": 1.09, "magnetic_order": "none"}, "notes_on_the_results": {"notes": ["The gap with spin–orbit coupling is HSE06's, less the 0.06 eV that the coupling takes from the gap in r²SCAN on this structure."]}, "run_times": {"this_property": ["HSE06 single point with band energies (8 atoms, 72 k-points, bands at 5 k-points): 14 s on 16 vCPUs (AMD EPYC).", "r²SCAN single point, 2 runs (8 atoms): 6 s (36 k-points) and 17 s (168 k-points) on 4 vCPUs (Intel Xeon).", "r²SCAN single point with band energies, 2 runs (8 atoms, 36 k-points): 12 s (bands at 41 k-points) and 13 s (bands at 108 k-points) on 4 vCPUs (Intel Xeon).", "r²SCAN+SOC single point with band energies (8 atoms, 36 k-points, with a search for the band edges over many further k-points): 5 s on 16 vCPUs (AMD EPYC).", "Together these used 8.3 vCPU-minutes.", "Of these, the runs added for a study of the band edges with spin–orbit coupling (methods run: r²SCAN, r²SCAN+SOC) used 4.5 vCPU-minutes.", "A calculation may also rest on runs that weren't added for it."]}}